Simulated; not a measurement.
{"title": "Selective deposition: binding and first reactions of Mo(C₆H₆)₂ [bis(benzene)molybdenum] on amorphous Si₃N₄ with 4.3 NH₂ and 4.3 NH per nm²", "notation": "A star marks what is bound to the surface. ·H marks a molecule or ligand that has taken up a hydrogen. C₆H₆ is benzene.", "series": [{"series": "Selective deposition: Mo(C₆H₆)₂ [bis(benzene)molybdenum] on each surface", "what_changes": "the surface"}, {"series": "Selective deposition: each precursor on amorphous Si₃N₄ with 4.3 NH₂ and 4.3 NH per nm²", "what_changes": "the precursor"}], "method": {"slab": "The slab was cut from a glass that learned NEP potentials quenched from the melt, and that r²SCAN+rVV10 relaxed to zero stress. Its lower part is held, and the cut bonds there are capped with H. The learned PET-MAD-S 1.6 annealed both the glass and the slab's top, and r²SCAN+rVV10 then chose among several forms. For this record DFT relaxed all but the 39 held atoms of the slab's 105 (Si₃₁N₄₆H₂₈), in a periodic cell of 10.73 by 10.87 Å at 87° (1.16 nm²) that is 30 Å high.", "dft": "Plane-wave PAW DFT, with a cutoff of 510 eV (around which the plane waves fade out), the Γ point alone, Gaussian smearing of 0.01 eV and a dipole correction. Each gas is one molecule in a box, at the same cutoff. Structures were converged on r²SCAN+rVV10's own forces, to 0.03 eV/Å unless a doubt says otherwise, by our optimiser, in which a learned potential only chooses the next point. Each energy is then a single point with a search for lower electronic states, magnetic ones included. The values in HSE06-D3(BJ), optB88-vdW, rev-vdW-DF2 and ωB97M-V are such single points on r²SCAN+rVV10's structures, and not those methods' own minima or saddles. ωB97M-V was run only where r²SCAN+rVV10 gives the slab a gap of over 1.2 eV in all the states concerned.", "search_for_poses": "Poses of the whole molecule were proposed by the learned potential PET-MAD-S 1.6.0 and another learned potential, from 240 starts and by brief heating. DFT relaxed 7 of the lowest. The bound state is the lowest that stayed whole, of those and of the reactions' own starts, and a lower one may exist.", "search_for_reactions": "The sorts of reaction were chosen by rule, from the molecule's groups and the face's sites. Each was searched with the potential PET-MAD (PET-MAD-S 1.6, learned from r²SCAN without spin), with D3(BJ) added, from many docked starts at a few sites of each kind and from the lowest poses, by climbing from half-made bonds and by driving them. A second search with a learned potential proposed further paths. DFT followed the likeliest paths of the likeliest sorts, going by their tops and by how firmly their products are held. A product is its own path's, and a lower one may lie at another site. A saddle has a negative curvature in DFT, and was followed down on both sides. No barrier was searched for between the gas, the bound state and a path's own start. A lower path, or another reaction altogether, may exist.", "warnings": "The optimiser's points go through the program's interface for dynamics, which can warn of a trajectory's energy whenever the search jumps to an unrelated structure. A real change of electronic state at a given structure shows against its single point, and is then listed as a doubt.", "states": "All of these are r²SCAN+rVV10's, unless a key names another method. An atom's number is its place in the cell, and a bonded neighbour is any atom within about 1.3 times the sum of the covalent radii, which at a saddle can be a mere contact. Energies count from the surface before the step, with any arriving gas far away. An imaginary wavenumber is from DFT's curvature along a direction that the optimiser's model gave, so its size is a lower limit. A slab's gap and edges are those of the whole thin slab at its k-points, surface states and underside included, so they aren't the material's own. Where a molecule has no bound empty level, its LUMO is a state of its box. The dipole is the whole cell's, and is positive where its positive end is on top. Lists of vibrations hold the other atoms still, and so can give a smaller imaginary one. Positions are those of the molecule and the atoms that hold it, with the vacuum along +z."}, "known_errors": ["This method's transition states missed our check against measurements: r²SCAN+rVV10 put 18 of 19, mostly of small molecules on silicon and metals, lower against the gas than experiments do, and was off by 0.38 eV on average (76% of their mean size, or 3.7 decades in a rate at 250 °C), and rev-vdW-DF2 by 0.30 eV (59%). A second check judged r²SCAN+rVV10's mean errors by pass marks that we fixed beforehand. Its measurements are mostly of small molecules, and its desorptions mostly of weakly bound ones, near 200 K. The 55 free-energy barriers to desorption from metals were 22% off, mostly too high, which passes, but is no better than guessing one value for all (rev-vdW-DF2 was 30% off, mostly too low, and misses). Without Au and Ag r²SCAN+rVV10's error is 32%, which would miss. The 31 on bare oxides and graphite were 18% off, which passes (rev-vdW-DF2 was 29% off, and misses). The 20 prefactors of desorption were 1.5 decades off, mostly too high, which only just passes, but is no better than guessing one value for all. The 16 free-energy barriers to a first reaction on metals were 26% off, mostly too low, which misses (rev-vdW-DF2 was 26% off, mostly too low, and misses). The 14 free-energy barriers to a layer's decomposition on metals were 51% off, mostly too high, which misses, and is no better than guessing one value for all (rev-vdW-DF2 was 50% off, and misses). The worst was four times too high, in a perfect layer that left its fragments no free site, and 3 more layers gave no value. The 10 chances that a precursor reacts at a collision were 4.2 decades off, too high in 8, which misses, and is no better than guessing one value for all (rev-vdW-DF2 was 4.0 decades off, too high in 8, and misses). About half of those references are our estimates from the dose that saturates a face, whereas the calculation is for its best site. The 12 chances that H₂ or CH₄ reacts at a collision with a metal were 1.6 decades off, too high in 12, which passes (rev-vdW-DF2 was 1.0 decades off, too high in 10, and passes). The 43 full layers' densities were 27% off, which misses. On metals the outcome was right for 42 of 43 molecules that react on heating, and 18 of 27 that leave whole, which misses. Another 5 of its slowest cases hadn't ended. No rate was checked for a precursor of Mo, Ru or Hf, on a native oxide, or for any precursor on a layer.", "In r²SCAN+rVV10, 39 bound states moved by 0.02 eV on average (1% of the binding), and by 0.2 eV at most. The tops of 34 fastest reactions moved by 0.11 eV (11% of the barrier): four were lower by 0.1 to 0.5 eV, and three were higher, the worst by 0.8 and 1.2 eV. Once a slower reaction's top fell by 0.5 eV, which made it the fastest. Both searches share their potentials and their rules for sites, so they can miss the same path.", "Outside the rates, energies are electronic ones, extrapolated to no smearing, with no zero-point, thermal or entropy terms and no spin–orbit coupling. They hold for this slab and coverage, and the slab's size wasn't varied for this case.", "The face is one ideal slab, without steps, defects or impurities other than any that its description names, and it carries one such molecule in each cell.", "These are calculated steps on ideal slabs, and no forecast of whether or where a film grows, even where the methods agree. A rule that we built on such steps called 22 of 50 published cases of selective deposition rightly (44%), where always saying “no selectivity” gets 25.", "The Si₃N₄ slab isn't in its lowest form. The values here count from the slab as it was prepared, unless they say otherwise."], "doubts": ["This is one patch of 1.2 nm² of one glass, whose sites differ from each other and from other patches'. Its top has tetrahedra that share an edge, which may be unusually reactive.", "Some of these results are doubtful; see the notes after them."], "binding": {"value": {"quantity": "adsorption energy, which is negative where it binds. With its sign turned it's the barrier to desorption, if none lies in the way of adsorption", "eV": {"r²SCAN+rVV10": -0.83, "HSE06-D3(BJ)": -0.93, "optB88-vdW": -0.92, "rev-vdW-DF2": -0.71, "ωB97M-V": -0.94}, "agreement": "The slab's 5 methods with dispersion agree on the sign, and span 0.23 eV, or 28% of r²SCAN+rVV10's value."}, "relaxed_poses_above_the_lowest_in_r²SCAN+rVV10_eV": "0.00, 0.00, 0.01, 0.01, 1.15, 1.17, 2.22. These are the relaxations' own energies, before any search for a lower magnetic state.", "held_by": "no bond or hydrogen bond, going by distances", "shortest_distances_Å": {"its Mo to the face's H": 2.92}, "states": {"the surface alone": {"bonded_neighbours_Å": {"H90": "N72 1.01"}, "bader_charges_e": {"H90": 0.37}, "gap_eV": {"r²SCAN+rVV10": 3.77, "HSE06-D3(BJ)": 4.4}, "band_edges_from_the_vacuum_eV": {"r²SCAN+rVV10": {"highest_filled": -4.53, "lowest_empty": -0.76}, "HSE06-D3(BJ)": {"highest_filled": -5.15, "lowest_empty": -0.75}}, "dipole_e_Å": 0.48}, "the free molecule": {"bonded_neighbours_Å": {"Mo106": "12 C at 2.28 to 2.28", "C121": "H127 1.08, C120 1.42, C122 1.42, Mo106 2.28"}, "bader_charges_e": {"Mo106": 1.01, "C121": -0.11}, "homo_lumo_gap_eV": {"r²SCAN+rVV10": 1.88, "HSE06-D3(BJ)": 2.77}}, "the bound molecule": {"bonded_neighbours_Å": {"H90": "N72 1.01", "Mo106": "12 C at 2.27 to 2.31", "C121": "H127 1.09, C120 1.42, C122 1.42, Mo106 2.29"}, "bader_charges_e": {"H90": 0.39, "Mo106": 1.0, "C121": -0.13, "sum over the atoms from the gas": 0.01}, "gap_eV": {"r²SCAN+rVV10": 1.92, "HSE06-D3(BJ)": 2.79}, "dipole_e_Å": 0.57}}, "vibrations": {"method": "r²SCAN+rVV10, harmonic, with imaginary wavenumbers written as negative", "moving_atoms": "C12H12Mo", "zero_point_energy_less_the_reactants_eV": 0.03, "wavenumbers_per_cm": [3167, 3164, 3161, 3157, 3155, 3151, 3149, 3144, 3142, 3140, 3137, 3128, 1531, 1530, 1478, 1476, 1460, 1456, 1455, 1452, 1415, 1398, 1349, 1348, 1164, 1157, 1154, 1152, 1137, 1133, 1025, 1018, 1017, 1014, 1012, 1009, 982, 980, 960, 938, 931, 922, 893, 881, 878, 860, 845, 837, 804, 800, 643, 636, 635, 633, 604, 602, 468, 464, 432, 430, 368, 360, 354, 348, 345, 284, 144, 127, 85, 70, 64, 45, 42, 24, 16]}, "positions_Å": "N72 11.58 8.84 13.86; H90 11.67 8.23 14.66; Mo106 11.90 7.10 17.34; C107 13.52 8.54 16.57; C108 13.75 7.28 15.96; C109 13.89 6.12 16.76; C110 13.84 6.22 18.17; C111 13.62 7.48 18.78; C112 13.45 8.64 17.98; H113 13.40 9.42 15.95; H114 13.81 7.20 14.88; H115 14.04 5.16 16.28; H116 13.95 5.34 18.78; H117 13.55 7.55 19.86; H118 13.26 9.60 18.45; C119 10.18 7.00 18.81; C120 9.96 8.11 17.96; C121 9.92 7.92 16.56; C122 10.10 6.62 16.01; C123 10.33 5.52 16.86; C124 10.37 5.70 18.26; H125 10.23 7.14 19.89; H126 9.84 9.10 18.38; H127 9.78 8.77 15.90; H128 10.05 6.47 14.93; H129 10.47 4.53 16.44; H130 10.55 4.86 18.92"}, "reactions": [{"sort": "loss of its C₆H₆ to the gas", "equation": "Mo(C₆H₆)₂ → Mo(C₆H₆)* + C₆H₆", "reacting_bonds": {"where_the_path's_search_began": "at an NH₂ bonded to one Si", "bonds_to_form": ["Mo106–N97"], "bonds_to_break": ["Mo106–C107", "Mo106–C108", "Mo106–C109", "Mo106–C110", "Mo106–C111", "Mo106–C112"]}, "outcome": "Two saddles were found on the path.", "doubts": ["Some of these results are doubtful; see the notes after them."], "values": [{"quantity": "barrier, from the bound molecule to the highest saddle", "eV": {"r²SCAN+rVV10": 2.09, "HSE06-D3(BJ)": 2.01, "optB88-vdW": 1.95, "rev-vdW-DF2": 2.07}, "agreement": "The slab's 4 methods with dispersion span 0.14 eV, or 7% of r²SCAN+rVV10's value."}, {"quantity": "energy of the highest saddle, from the reactants apart", "eV": {"r²SCAN+rVV10": 1.26, "HSE06-D3(BJ)": 1.08, "optB88-vdW": 1.02, "rev-vdW-DF2": 1.36}, "agreement": "The slab's 4 methods with dispersion agree on the sign, and span 0.34 eV, or 27% of r²SCAN+rVV10's value."}, {"quantity": "reaction energy with all the products on the surface, from the reactants apart", "eV": {"r²SCAN+rVV10": 0.38, "HSE06-D3(BJ)": 0.18, "optB88-vdW": 0.13, "rev-vdW-DF2": 0.46}, "agreement": "The slab's 4 methods with dispersion agree on the sign, and span 0.33 eV, or 87% of r²SCAN+rVV10's value."}, {"quantity": "reaction energy with the by-product in the gas, from the reactants apart", "eV": {"r²SCAN+rVV10": 0.9, "HSE06-D3(BJ)": 0.77, "optB88-vdW": 0.74, "rev-vdW-DF2": 0.91}, "agreement": "The slab's 4 methods with dispersion agree on the sign, and span 0.17 eV, or 19% of r²SCAN+rVV10's value."}, {"quantity": "desorption energy of the by-product, which includes the surface's relaxation afterwards, with no barrier searched for", "eV": {"r²SCAN+rVV10": 0.53, "HSE06-D3(BJ)": 0.59, "optB88-vdW": 0.62, "rev-vdW-DF2": 0.45}, "agreement": "The slab's 4 methods with dispersion agree on the sign, and span 0.17 eV, or 32% of r²SCAN+rVV10's value."}], "notes": ["Where two minima follow each other on the path, the saddle between them wasn't located. They can differ in conformation or in bonding."], "states": [{"state": "the path's start", "is": "a minimum", "energy_eV": -0.8, "lengths_Å": {"Mo106–N97": 3.94, "Mo106–C107": 2.28, "Mo106–C108": 2.29, "Mo106–C109": 2.29, "Mo106–C110": 2.28, "Mo106–C111": 2.27, "Mo106–C112": 2.27}, "bonded_neighbours_Å": {"N97": "H98 1.01, H99 1.01, Si63 1.72", "Mo106": "12 C at 2.27 to 2.29", "C107": "H113 1.08, C108 1.42, C112 1.42, Mo106 2.28", "C108": "H114 1.09, C107 1.42, C109 1.42, Mo106 2.29", "C109": "H115 1.08, C110 1.42, C108 1.42, Mo106 2.29", "C110": "H116 1.08, C111 1.42, C109 1.42, Mo106 2.28", "C111": "H117 1.08, C110 1.42, C112 1.42, Mo106 2.27", "C112": "H118 1.08, C111 1.42, C107 1.42, Mo106 2.27"}, "bader_charges_e": {"N97": -1.57, "Mo106": 1.01, "C107": -0.11, "C108": -0.12, "C109": -0.12, "C110": -0.11, "C111": -0.11, "C112": -0.11, "sum over the atoms from the gas": 0.0}, "gap_eV": {"r²SCAN+rVV10": 1.88, "HSE06-D3(BJ)": 2.75}, "dipole_e_Å": 0.37}, {"state": "saddle 1", "is": "a saddle", "energy_eV": 0.43, "lengths_Å": {"Mo106–N97": 2.9, "Mo106–C107": 2.38, "Mo106–C108": 2.86, "Mo106–C109": 2.87, "Mo106–C110": 2.39, "Mo106–C111": 2.26, "Mo106–C112": 2.25}, "angles_deg": {"C107–Mo106–N97": 91, "C108–Mo106–N97": 68, "C109–Mo106–N97": 68, "C110–Mo106–N97": 91, "C111–Mo106–N97": 124, "C112–Mo106–N97": 125}, "imaginary_wavenumber_per_cm": 107, "bonded_neighbours_Å": {"N97": "H99 1.01, H98 1.01, Si63 1.75", "Mo106": "10 C at 2.21 to 2.39", "C107": "H113 1.08, C112 1.42, C108 1.43, Mo106 2.38", "C108": "H114 1.08, C109 1.37, C107 1.43", "C109": "H115 1.09, C108 1.37, C110 1.44", "C110": "H116 1.09, C111 1.42, C109 1.44, Mo106 2.39", "C111": "H117 1.08, C112 1.41, C110 1.42, Mo106 2.26", "C112": "H118 1.08, C111 1.41, C107 1.42, Mo106 2.25"}, "bader_charges_e": {"N97": -1.55, "Mo106": 1.11, "C107": -0.14, "C108": -0.05, "C109": -0.06, "C110": -0.15, "C111": -0.1, "C112": -0.11}, "gap_eV": {"r²SCAN+rVV10": 1.45, "HSE06-D3(BJ)": 2.24}, "dipole_e_Å": 0.17}, {"state": "intermediate 1", "is": "a minimum", "energy_eV": 0.05, "lengths_Å": {"Mo106–N97": 2.34, "Mo106–C107": 2.42, "Mo106–C108": 3.18, "Mo106–C109": 3.17, "Mo106–C110": 2.41, "Mo106–C111": 2.26, "Mo106–C112": 2.26}}, {"state": "intermediate 2", "is": "a minimum", "energy_eV": 0.19, "lengths_Å": {"Mo106–N97": 2.38, "Mo106–C107": 2.44, "Mo106–C108": 3.17, "Mo106–C109": 3.16, "Mo106–C110": 2.41, "Mo106–C111": 2.26, "Mo106–C112": 2.28}}, {"state": "saddle 2", "is": "a saddle", "energy_eV": 1.26, "lengths_Å": {"Mo106–N97": 2.37, "Mo106–C107": 3.83, "Mo106–C108": 4.66, "Mo106–C109": 4.69, "Mo106–C110": 3.92, "Mo106–C111": 2.92, "Mo106–C112": 2.86}, "angles_deg": {"C107–Mo106–N97": 71, "C108–Mo106–N97": 74, "C109–Mo106–N97": 87, "C110–Mo106–N97": 103, "C111–Mo106–N97": 108, "C112–Mo106–N97": 87}, "imaginary_wavenumber_per_cm": 42, "bonded_neighbours_Å": {"N97": "H98 1.02, H99 1.02, Si63 1.79, Mo106 2.37", "Mo106": "C122 2.16, C123 2.18, C121 2.18, C119 2.20, C120 2.22, C124 2.24, N97 2.37, N72 2.57", "C107": "H113 1.09, C108 1.39, C112 1.40", "C108": "H114 1.09, C107 1.39, C109 1.40", "C109": "H115 1.08, C110 1.39, C108 1.40", "C110": "H116 1.09, C109 1.39, C111 1.40", "C111": "H117 1.08, C110 1.40, C112 1.40", "C112": "H118 1.08, C107 1.40, C111 1.40"}, "bader_charges_e": {"N97": -1.55, "Mo106": 1.08, "C107": -0.03, "C108": -0.04, "C109": -0.02, "C110": -0.03, "C111": -0.07, "C112": -0.08}, "gap_eV": {"r²SCAN+rVV10": 0.98, "HSE06-D3(BJ)": 1.67}, "dipole_e_Å": -0.27, "other_bonds_since_the_reactants": "N72–Mo106 formed"}, {"state": "intermediate 3", "is": "a minimum", "energy_eV": 0.36, "lengths_Å": {"Mo106–N97": 2.41, "Mo106–C107": 5.19, "Mo106–C108": 5.72, "Mo106–C109": 5.39, "Mo106–C110": 6.05, "Mo106–C111": 4.9, "Mo106–C112": 4.21}, "other_bonds_since_the_reactants": "N57–Mo106, Si69–Mo106 and N72–Mo106 formed"}, {"state": "the path's end", "is": "a minimum", "energy_eV": 0.38, "lengths_Å": {"Mo106–N97": 2.41, "Mo106–C107": 6.23, "Mo106–C108": 5.75, "Mo106–C109": 5.59, "Mo106–C110": 5.39, "Mo106–C111": 4.3, "Mo106–C112": 4.84}, "bonded_neighbours_Å": {"N97": "H99 1.02, H98 1.02, Si63 1.79, Mo106 2.41", "Mo106": "C120 2.20, C123 2.21, C119 2.21, C121 2.23, C124 2.24, C122 2.26, N72 2.30, N97 2.41, N57 2.58, Si69 2.64", "C107": "H113 1.08, C108 1.39, C112 1.39", "C108": "H114 1.08, C107 1.39, C109 1.39", "C109": "H115 1.08, C110 1.39, C108 1.39", "C110": "H116 1.08, C109 1.39, C111 1.39", "C111": "H117 1.09, C112 1.39, C110 1.39", "C112": "H118 1.09, C111 1.39, C107 1.39"}, "bader_charges_e": {"N97": -1.52, "Mo106": 1.05, "C107": -0.02, "C108": -0.01, "C109": -0.01, "C110": -0.03, "C111": -0.04, "C112": -0.03}, "gap_eV": {"r²SCAN+rVV10": 1.48, "HSE06-D3(BJ)": 2.13}, "dipole_e_Å": -0.1, "other_bonds_since_the_reactants": "N57–Mo106, Si69–Mo106 and N72–Mo106 formed"}, {"state": "the surface after the step", "is": "a minimum", "lengths_Å": {"Mo106–N97": 2.41}, "bonded_neighbours_Å": {"N97": "H99 1.02, H98 1.02, Si63 1.79, Mo106 2.41", "Mo106": "C120 2.20, C119 2.20, C123 2.21, C121 2.23, C124 2.24, C122 2.28, N72 2.30, N97 2.41, N57 2.56, Si69 2.61"}, "bader_charges_e": {"N97": -1.52, "Mo106": 1.04}, "gap_eV": {"r²SCAN+rVV10": 1.51, "HSE06-D3(BJ)": 2.15}, "band_edges_from_the_vacuum_eV": {"r²SCAN+rVV10": {"highest_filled": -3.12, "lowest_empty": -1.61}, "HSE06-D3(BJ)": {"highest_filled": -3.61, "lowest_empty": -1.46}}, "dipole_e_Å": -0.1, "other_bonds_since_the_reactants": "N57–Mo106, Si69–Mo106 and N72–Mo106 formed"}, {"state": "the leaving gas", "is": "a molecule of C₆H₆", "bonded_neighbours_Å": {"C107": "H113 1.08, C112 1.39, C108 1.39", "C108": "H114 1.08, C107 1.39, C109 1.39", "C109": "H115 1.08, C110 1.39, C108 1.39", "C110": "H116 1.08, C111 1.39, C109 1.39", "C111": "H117 1.08, C110 1.39, C112 1.39", "C112": "H118 1.08, C107 1.39, C111 1.39"}, "bader_charges_e": {"C107": -0.01, "C108": -0.01, "C109": -0.01, "C110": -0.01, "C111": -0.01, "C112": -0.01}, "homo_lumo_gap_eV": {"r²SCAN+rVV10": 5.53, "HSE06-D3(BJ)": 6.27}}], "vibrations_at_its_top": {"method": "r²SCAN+rVV10, harmonic, with imaginary wavenumbers written as negative", "moving_atoms": "C12H15MoN2", "zero_point_energy_less_the_reactants_eV": 0.01, "wavenumbers_per_cm": [3495, 3493, 3419, 3228, 3209, 3171, 3161, 3151, 3140, 3131, 3120, 3111, 3108, 3090, 3052, 1601, 1589, 1582, 1497, 1493, 1489, 1473, 1447, 1431, 1420, 1374, 1367, 1328, 1193, 1188, 1174, 1133, 1133, 1119, 1062, 1045, 1026, 1011, 1002, 1000, 994, 982, 973, 963, 961, 920, 912, 890, 886, 854, 833, 827, 817, 803, 790, 782, 721, 716, 661, 640, 633, 624, 614, 605, 598, 556, 518, 460, 452, 440, 429, 417, 411, 394, 389, 372, 351, 254, 171, 148, 131, 114, 96, 91, 79, 73, 64, 44, 20, -53]}, "positions_Å": {"saddle 2": "Si63 1.41 4.27 12.41; N97 1.10 5.00 14.01; H98 0.13 5.28 14.06; H99 1.22 4.27 14.71; Mo106 2.09 6.68 15.37; C107 -1.24 5.59 16.92; C108 -2.36 6.38 16.72; C109 -2.25 7.77 16.78; C110 -1.02 8.36 17.04; C111 0.10 7.57 17.32; C112 -0.01 6.17 17.25; H113 -1.33 4.51 16.90; H114 -3.33 5.92 16.56; H115 -3.13 8.39 16.64; H116 -0.95 9.44 17.12; H117 1.00 8.04 17.68; H118 0.81 5.54 17.57; C119 3.09 6.69 17.32; C120 3.27 5.40 16.74; C121 3.79 5.31 15.43; C122 4.13 6.49 14.70; C123 3.97 7.78 15.31; C124 3.48 7.88 16.64; H125 2.63 6.77 18.31; H126 2.98 4.51 17.29; H127 3.81 4.34 14.92; H128 4.49 6.39 13.68; H129 4.21 8.68 14.76; H130 3.34 8.85 17.10", "the surface after the step": "Si63 1.44 4.30 12.37; N97 1.40 5.22 13.90; H98 0.47 5.60 14.06; H99 1.58 4.59 14.69; Mo106 2.54 7.22 14.60; C119 2.05 7.94 16.63; C120 2.17 6.53 16.66; C121 3.39 5.92 16.21; C122 4.46 6.69 15.71; C123 4.29 8.11 15.63; C124 3.12 8.74 16.15; H125 1.13 8.41 16.96; H126 1.34 5.92 17.01; H127 3.46 4.83 16.17; H128 5.37 6.20 15.39; H129 5.05 8.75 15.22; H130 3.02 9.82 16.08"}, "notes_on_the_results": {"doubts": ["At saddle 2 none of the step's own bonds is clearly forming or breaking: each is either well beyond a bond's length or little changed by the unstable mode, in which H115 moves most. So it's either a very loose saddle or that of another motion on the way, such as a group's turning. Values that rest on it are this path's, and a better path may lie lower.", "The relaxation of the arriving gas ran out of steps, with a largest force of 0.07 eV/Å."]}}, {"sort": "addition of the face's N–H to its C₆H₆ ligand and its Mo", "equation": "N–H* + Mo(C₆H₆)₂ → N–Mo(C₆H₆)(C₆H₆·H)*", "outcome": "All the structures that it had calculated, on any proposed path, were then linked to their near neighbours. The top that is given is the highest structure on the lowest such chain from the whole molecule to a product of this sort, perhaps at another site. That product is the one given on the surface. Any doubts or notes on a saddle or a path are the first search's.", "doubts": ["Its top is the highest structure on the lowest way through all that DFT's search calculated, and may be no true saddle.", "Some of these results are doubtful; see the notes after them."], "values": [{"quantity": "barrier, from the bound molecule to the approximate top", "eV": {"r²SCAN+rVV10": 1.82, "HSE06-D3(BJ)": 1.96, "optB88-vdW": 1.77, "rev-vdW-DF2": 1.81, "ωB97M-V": 2.25}, "agreement": "The slab's 5 methods with dispersion span 0.48 eV, or 26% of r²SCAN+rVV10's value."}, {"quantity": "energy of the approximate top, from the reactants apart", "eV": {"r²SCAN+rVV10": 0.99, "HSE06-D3(BJ)": 1.03, "optB88-vdW": 0.84, "rev-vdW-DF2": 1.1, "ωB97M-V": 1.31}, "agreement": "The slab's 5 methods with dispersion agree on the sign, and span 0.47 eV, or 47% of r²SCAN+rVV10's value."}, {"quantity": "reaction energy with all the products on the surface, from the reactants apart", "eV": {"r²SCAN+rVV10": 0.22, "HSE06-D3(BJ)": 0.25, "optB88-vdW": 0.03, "rev-vdW-DF2": 0.33, "ωB97M-V": 0.37}, "agreement": "The slab's 5 methods with dispersion agree on the sign, and span 0.34 eV, or 155% of r²SCAN+rVV10's value."}], "notes": ["Where two minima follow each other on the path, the saddle between them wasn't located. They can differ in conformation or in bonding."], "states": [{"state": "the approximate top", "lengths_Å": {"H99–C108": 1.37, "Mo106–N97": 2.17, "N97–H99": 1.4, "Mo106–C108": 3.18}, "bonded_neighbours_Å": {"N97": "H98 1.03, Si63 1.79, Mo106 2.17", "H99": "C108 1.37", "Mo106": "9 C at 2.17 to 2.55, N97 2.17", "C108": "H114 1.09, H99 1.37, C109 1.44, C107 1.45"}, "bader_charges_e": {"N97": -1.59, "H99": 0.29, "Mo106": 1.28, "C108": -0.1}, "gap_eV": {"r²SCAN+rVV10": 2.11, "HSE06-D3(BJ)": 2.91}, "dipole_e_Å": 0.24}, {"state": "the products together on the surface", "bonded_neighbours_Å": {"N97": "H98 1.02, Si63 1.75, Mo106 2.08", "H99": "C108 1.10", "Mo106": "N97 2.08, 9 C at 2.21 to 2.36", "C108": "H99 1.10, H114 1.11, C107 1.49, C109 1.51"}, "bader_charges_e": {"N97": -1.66, "H99": 0.01, "Mo106": 1.42, "C108": 0.06}, "gap_eV": {"r²SCAN+rVV10": 2.02, "HSE06-D3(BJ)": 2.86}, "dipole_e_Å": 0.49}], "notes_on_the_results": {"doubts": ["The relaxation of the arriving gas ran out of steps, with a largest force of 0.07 eV/Å."]}}], "rates": {"about": "Rates are by transition-state theory, from each named method's energies on r²SCAN+rVV10's structures, with a value for each temperature. The spread is the range of the methods' logarithms. rev-vdW-DF2 and optB88-vdW are close kin, so their agreement shows little. Gases are ideal, with their translation, rigid rotation, symmetry number and spin. Calculated vibrations are r²SCAN+rVV10's harmonic ones, of the whole molecule and of the surface's light atoms that it engages. A small imaginary one counts as real, and any under 50 cm⁻¹ is raised to that. Every site is taken to cover 0.2 nm², to match the calculated one, to ignore its neighbours and to trap each molecule that strikes it while it's empty. Desorption follows from that by detailed balance. “At once” marks a constant over kT/h, about 10¹³ s⁻¹, where this theory fails and no spread is given. A reaction's rate is how fast an unreacted site is converted for good, if that were its only reaction. A product can fall back until its by-product leaves, or until a further step uses it up, which is assumed to take a second. Only the time that a site spends unreacted is counted, so a rate can exceed that step's. The rate includes the wait for a molecule, so it can't exceed the collisions, and methods that all reach that limit may still differ on the barrier. Tunnelling, other conformers and a weakly bound molecule's free gliding are left out, so the spread isn't the whole error. These are single steps on an ideal face, and not rates of growth.", "celsius": [150, 250, 350, 450], "gas_pressure_Pa": 10, "log10_collisions_with_a_site_per_second": [4.2, 4.2, 4.1, 4.1], "the_whole_molecule": {"vibrations": "calculated", "entropy_of_adsorption_J_per_mol_K_at_250_C_and_1_bar": -168, "desorption": {"log10_prefactor_per_second_at_250_C": 16.7, "arrhenius_activation_energy_eV_at_250_C": {"r²SCAN+rVV10": 0.71, "rev-vdW-DF2": 0.59, "optB88-vdW": 0.81, "HSE06-D3(BJ)": 0.82, "ωB97M-V": 0.82}, "log10_rate_constant_per_second": {"r²SCAN+rVV10": [8.2, 9.9, 10.9, 11.7], "rev-vdW-DF2": [9.6, 11.0, 11.9, 12.5], "optB88-vdW": [7.1, 8.9, 10.2, 11.0], "HSE06-D3(BJ)": [7.0, 8.8, 10.1, 11.0], "ωB97M-V": [6.9, 8.8, 10.1, 10.9], "spread": [2.7, 2.2, 1.8, 1.6]}}, "log10_share_of_sites_taken_if_it_did_not_react": {"r²SCAN+rVV10": [-4.0, -5.7, -6.8, -7.6], "rev-vdW-DF2": [-5.4, -6.8, -7.8, -8.4], "optB88-vdW": [-2.9, -4.8, -6.0, -6.9], "HSE06-D3(BJ)": [-2.8, -4.7, -6.0, -6.9], "ωB97M-V": [-2.7, -4.7, -5.9, -6.9], "spread": [2.7, 2.1, 1.9, 1.5]}}, "reactions": [{"equation": "Mo(C₆H₆)₂ → Mo(C₆H₆)* + C₆H₆", "vibrations": "calculated", "over_its_transition_state_from_the_bound_molecule": {"log10_prefactor_per_second_at_250_C": 12.5, "arrhenius_activation_energy_eV_at_250_C": {"r²SCAN+rVV10": 2.08, "rev-vdW-DF2": 2.06, "optB88-vdW": 1.93, "HSE06-D3(BJ)": 2.0}, "log10_rate_constant_per_second": {"r²SCAN+rVV10": [-12.2, -7.5, -4.3, -2.0], "rev-vdW-DF2": [-12.0, -7.3, -4.1, -1.8], "optB88-vdW": [-10.5, -6.1, -3.1, -0.9], "HSE06-D3(BJ)": [-11.3, -6.7, -3.6, -1.4], "spread": [1.7, 1.4, 1.2, 1.1]}}, "log10_reverse_rate_constant_per_second": {"r²SCAN+rVV10": [1.7, 3.6, 4.9, 5.9], "rev-vdW-DF2": [1.5, 3.5, 4.8, 5.8], "optB88-vdW": [1.6, 3.6, 4.9, 5.9], "HSE06-D3(BJ)": [1.5, 3.5, 4.9, 5.8], "spread": [0.2, 0.1, 0.1, 0.1]}, "desorption_of_its_by_product": {"log10_prefactor_per_second_at_250_C": 15.3, "arrhenius_activation_energy_eV_at_250_C": {"r²SCAN+rVV10": 0.41, "rev-vdW-DF2": 0.34, "optB88-vdW": 0.5, "HSE06-D3(BJ)": 0.48}, "log10_rate_constant_per_second": {"r²SCAN+rVV10": [10.3, 11.3, 11.9, 12.3], "rev-vdW-DF2": [11.2, 12.0, 12.5, 12.8], "optB88-vdW": [9.2, 10.4, 11.2, 11.7], "HSE06-D3(BJ)": [9.6, 10.7, 11.4, 11.9], "spread": [2.0, 1.6, 1.3, 1.1]}}, "log10_chance_that_a_colliding_molecule_reacts_before_it_leaves": {"r²SCAN+rVV10": [-20.4, -17.4, -15.2, -13.7], "rev-vdW-DF2": [-21.6, -18.3, -16.0, -14.4], "optB88-vdW": [-17.5, -15.0, -13.3, -12.0], "HSE06-D3(BJ)": [-18.2, -15.6, -13.7, -12.4], "spread": [4.1, 3.3, 2.7, 2.4]}, "log10_rate_per_site_per_second_if_it_were_the_only_reaction": {"r²SCAN+rVV10": [-16.2, -13.2, -11.1, -9.6], "rev-vdW-DF2": [-17.4, -14.1, -11.9, -10.3], "optB88-vdW": [-13.3, -10.9, -9.1, -7.9], "HSE06-D3(BJ)": [-14.0, -11.4, -9.6, -8.3], "spread": [4.1, 3.2, 2.8, 2.4]}}, {"equation": "N–H* + Mo(C₆H₆)₂ → N–Mo(C₆H₆)(C₆H₆·H)*", "note": "An approximate top stands in for its transition state, so its rate is rough. By r²SCAN+rVV10 at 150 °C its product mostly falls back, so its rate rests on the assumed further step, and would be higher if that is quicker.", "vibrations": "calculated", "over_its_transition_state_from_the_bound_molecule": {"log10_prefactor_per_second_at_250_C": 11.7, "log10_rate_constant_per_second": {"r²SCAN+rVV10": [-8.5, -4.7, -2.0, -0.1], "rev-vdW-DF2": [-8.4, -4.6, -2.0, -0.1], "optB88-vdW": [-7.9, -4.2, -1.6, 0.2], "HSE06-D3(BJ)": [-10.2, -6.0, -3.2, -1.1], "ωB97M-V": [-13.7, -8.8, -5.5, -3.2], "spread": [5.8, 4.6, 3.9, 3.4]}}, "log10_rate_per_site_per_second_if_it_were_the_only_reaction": {"r²SCAN+rVV10": [-17.6, -16.9, -16.4, -16.1], "rev-vdW-DF2": [-18.9, -18.0, -17.3, -16.8], "optB88-vdW": [-15.4, -15.1, -14.9, -14.7], "HSE06-D3(BJ)": [-17.9, -17.2, -16.6, -16.2], "ωB97M-V": [-19.4, -18.4, -17.6, -17.1], "spread": [4.0, 3.3, 2.7, 2.4]}}]}, "notes_on_the_results": {"doubts": ["The relaxation of the free molecule ran out of steps, with a largest force of 0.07 eV/Å."]}, "run_times": ["placing of the adsorbate's starts, by geometry alone: 6 s on 4 vCPUs (Intel Xeon).", "relaxations with a learned potential, and not DFT, 2 runs (130 atoms): 1 to 48 s each on one shared H100.", "anneals by molecular dynamics, and relaxations with a learned potential, and not DFT, 4 runs (118 to 130 atoms): 36 to 68 s each on one shared H100.", "search for poses with the learned potential PET-MAD-S 1.6.0 and D3 (130 atoms): 1,251 s on 16 vCPUs (AMD EPYC).", "r²SCAN+rVV10 relaxation, with the learned potential PET-MAD choosing the steps, 15 runs (105 to 130 atoms): 33 to 181 s each on 16 vCPUs (AMD EPYC, Intel Xeon).", "r²SCAN+rVV10 single point, with a search for lower electronic states, 27 runs (105 to 130 atoms): 37 to 148 s each on 16 vCPUs (AMD EPYC, Intel Xeon).", "r²SCAN+rVV10 relaxation of a molecule in the DFT code, with the learned potential PET-MAD choosing the steps, 4 runs (12 to 25 atoms): 37 to 313 s each on 8 vCPUs (AMD EPYC, Intel Xeon).", "r²SCAN+rVV10 single point of a molecule in the DFT code, with a search for lower electronic states, 3 runs (12 to 25 atoms): 38 to 59 s each on 8 vCPUs (AMD EPYC).", "search for the step's paths with the learned potential PET-MAD and D3(BJ), 2 runs (130 atoms): 10,993 to 12,648 s each on 16 vCPUs (AMD EPYC).", "first guesses at the step's saddles with the learned potential PET-MAD and D3(BJ), 2 runs (130 atoms): 484 to 836 s each on 16 vCPUs (AMD EPYC).", "searches for saddles and their ends with a learned potential, and not DFT, 6 runs (130 atoms): 14 to 526 s each on one shared H100.", "turning groups about their bonds, with no energies, 2 runs: 3 to 4 s each on 4 vCPUs (AMD EPYC).", "checks of the proposed structures with the learned potential PET-MAD and D3(BJ), 2 runs (130 atoms): 693 to 1,710 s each on 8 vCPUs (AMD EPYC).", "r²SCAN+rVV10 search for saddles and their ends in the DFT code, with the learned potential PET-MAD choosing the steps, 3 runs (130 atoms): 3,178 to 8,534 s each on 16 vCPUs (AMD EPYC).", "r²SCAN+rVV10 search for saddles and their ends in the DFT code, with the learned potential PET-MAD choosing the steps, 4 runs (130 atoms): 313 to 867 s each on one H200.", "rev-vdW-DF2 single point of a molecule in the DFT code, with a search for lower electronic states, 3 runs (12 to 25 atoms): 20 to 42 s each on 8 vCPUs (AMD EPYC, Intel Xeon).", "optB88-vdW single point of a molecule in the DFT code, with a search for lower electronic states, 3 runs (12 to 25 atoms): 20 to 59 s each on 8 vCPUs (AMD EPYC, Intel Xeon).", "HSE06-D3(BJ) single point of a molecule in the DFT code, with a search for lower electronic states (25 atoms): 9 s on one H200.", "HSE06-D3(BJ) single point of a molecule in the DFT code, with a search for lower electronic states, 2 runs (12 atoms): 27 to 58 s each on 8 vCPUs (AMD EPYC, Intel Xeon).", "rev-vdW-DF2 single point, with a search for lower electronic states, 5 runs (105 to 130 atoms): 24 to 162 s each on 16 vCPUs (AMD EPYC, Intel Xeon).", "optB88-vdW single point, with a search for lower electronic states, 5 runs (105 to 130 atoms): 27 to 69 s each on 16 vCPUs (AMD EPYC, Intel Xeon).", "HSE06-D3(BJ) single point, with a search for lower electronic states, 5 runs (105 to 130 atoms): 12 to 20 s each on one H200.", "rev-vdW-DF2 single points on 5 structures in the DFT code, with a search for lower electronic states (130 atoms): 183 s on 16 vCPUs (AMD EPYC).", "optB88-vdW single points on 5 structures in the DFT code, with a search for lower electronic states (130 atoms): 245 s on 16 vCPUs (AMD EPYC).", "HSE06-D3(BJ) single points on 5 structures in the DFT code, with a search for lower electronic states (130 atoms): 54 s on one H200.", "ωB97M-V single point, with a search for lower electronic states, 3 runs (105 to 130 atoms): 26 to 42 s each on one H200.", "ωB97M-V single point of a molecule in the DFT code, with a search for lower electronic states (25 atoms): 25 s on one H200.", "rev-vdW-DF2 single points on 6 structures in the DFT code, with a search for lower electronic states (130 atoms): 286 s on 16 vCPUs (AMD EPYC).", "optB88-vdW single points on 6 structures in the DFT code, with a search for lower electronic states (130 atoms): 233 s on 16 vCPUs (AMD EPYC).", "HSE06-D3(BJ) single points on 6 structures in the DFT code, with a search for lower electronic states (130 atoms): 69 s on one H200.", "ωB97M-V single points on 6 structures in the DFT code, with a search for lower electronic states (130 atoms): 192 s on one H200.", "search for the lowest product with the learned potential PET-MAD and D3(BJ) (130 atoms): 582 s on 16 vCPUs (Intel Xeon).", "r²SCAN+rVV10 search near a path's top in the DFT code, with the learned potential PET-MAD choosing the steps (130 atoms): 238 s on 16 vCPUs (Intel Xeon).", "r²SCAN+rVV10 force constants by finite differences in the DFT code, 13 runs (105 to 130 atoms): 129 to 887 s each on 16 vCPUs (AMD EPYC, Intel Xeon).", "r²SCAN+rVV10 force constants by finite differences in the DFT code, 2 runs (12 to 25 atoms): 470 to 1,210 s each on 8 vCPUs (Intel Xeon).", "r²SCAN+rVV10 single point, with a search for lower electronic states, 3 runs (105 to 130 atoms): 49 to 85 s each on 32 vCPUs (AMD EPYC).", "r²SCAN+rVV10 relaxation, with the learned potential PET-MAD choosing the steps, 2 runs (105 to 130 atoms): 62 to 601 s each on 32 vCPUs (AMD EPYC, Intel Xeon).", "r²SCAN+rVV10 force constants by finite differences in the DFT code, 4 runs (130 atoms): 342 to 1,446 s each on 32 vCPUs (AMD EPYC, Intel Xeon).", "rev-vdW-DF2 single point, with a search for lower electronic states, 2 runs (130 atoms): 19 to 77 s each on 32 vCPUs (AMD EPYC, Intel Xeon).", "optB88-vdW single point, with a search for lower electronic states, 2 runs (130 atoms): 29 to 37 s each on 32 vCPUs (AMD EPYC).", "HSE06-D3(BJ) single point, with a search for lower electronic states, 2 runs (130 atoms): 14 s each on one H100.", "ωB97M-V single point, with a search for lower electronic states, 2 runs (130 atoms): 29 to 32 s each on one H100."]}